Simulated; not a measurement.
{"reaction": "[Sn(OH)₄(H₂O)₂] + H₄SiO₄ ⇌ [Sn(H₃SiO₄)(OH)₃(H₂O)₂] + H₂O", "what": "Exchange of hydroxide, oxide or water for H₄SiO₄, to give Sn(IV) with 1 × silicate, at a net charge of 0", "ligand": {"name": "silicate", "as_a_neutral_molecule": "H₄SiO₄", "SMILES_without_its_movable_protons,_and_with_its_donors_numbered": "[O-:1][Si]([O-:2])([O-:3])[O-:4]"}, "about": "An equilibrium in water at 25 °C and infinite dilution, of the sort that decides what wet etches, cleans and polishes dissolve and keep in solution. A complex here has one central atom, and is given in its lowest form found, with whatever number of bound waters that has. Ions and ligands are crossed to fill series, so many of these species would really precipitate, polymerise or react further, or form too slowly to be seen, and none of that is considered.", "series": ["Exchange of hydroxide, oxide or water for H₄SiO₄, to give M(IV) with 1 × silicate, at a net charge of 0", "Exchange of hydroxide, oxide or water for L, with a charge of 0, to give Sn(IV) with 1 × L, at a net charge of 0", "Exchange of hydroxide, oxide or water for H₄SiO₄, to give Sn(IV) with n × silicate, at a net charge of 0", "Exchange of hydroxide, oxide or water for H₄SiO₄, to give Sn(IV) with 1 × silicate, at a net charge of q"], "method": {"solvent": "There are two models of the water, both inside a continuum. The fuller one gives each solute 12 explicit outer waters, beyond any that are bound to its centre. The other has no outer waters. The continuum has no hydrogen bonds, and hydrates small or highly charged ions too weakly, so without outer waters a reaction that neutralises charge is often too favourable by many powers of ten.", "structures": "The learned potential OrbMol-v2, with a cheap continuum and corrections from DFT, searched the number of bound waters, the donors, the protons' places, the shape and the conformation. The lowest forms were then relaxed in B3LYP-D4 by PySCF, in C-PCM water with SMD's radii, with def2-SVP on H to F, def2-TZVP on heavier atoms (less the main groups' f functions), and diffuse functions on N, chalcogens and halogens. They were ranked by their free energy in ωB97M-V, the main method, less 8 kJ/mol for each bound water, which is our estimate of its gain from outer waters. The lowest was given outer waters, as were any close second and any likely form with one or two more bound waters, which may last only among outer ones. The lowest of those was then taken, by that method and the potential's vibrations, or by DFT's own where those were in doubt. It's used in every method. The model with no outer waters uses the form from which that cluster was begun, which needn't be its own lowest. Except under its clusters, a species is described below as it is with no outer waters.", "outer_waters": "The learned potential searched about 250 arrangements of the outer waters on that form, and B3LYP-D4 relaxed the whole of the likeliest cluster in which the solute keeps its protons and ligands. Its vibrations are from one-sided differences of DFT's forces, less the potential's estimate of their anharmonic error. A solute X has the chemical potential of X(H₂O)₁₂, less that of (H₂O)₁₂ at a twelfth of the liquid's concentration. One minimum so stands for the liquid's many arrangements. Bound waters may come off as it relaxes, which leaves more than 12 outer ones, and those further ones are subtracted at water's own chemical potential. The solute's conformation isn't searched again among the waters, so it may keep an inner hydrogen bond that they would really open. A free ligand, or an ion with only water's ligands, usually has the mean of two or three independent searches. Any CCSD(T) value with outer waters is ωB97M-V's, plus what CCSD(T) changes in the reaction without them, in which each proton is for this counted as H₃O⁺ less H₂O. There is none if a species has another form among the waters.", "free_energies": "All methods share the terms for nuclear motion: a rigid rotor with B3LYP-D4's unscaled harmonic vibrations, from differences of its forces, with Grimme's free-rotor entropy for modes under about 100 cm⁻¹. Small imaginary wavenumbers, which waters' nearly free turns often give, count as real. The terms include the spin's multiplicity and the symmetry number, which for a complex and its clusters is that of its donors on the nearest ideal polyhedron, halved if it's chiral and its ligand isn't. A linear complex has the whole molecule's, if that is larger. Other forms, conformers and orbital degeneracy aren't counted. Solutes are at 1 mol/L, and water is the pure liquid.", "energies": "Final energies are single points by PySCF, in the def2-TZVPD basis with density fitting, in SMD's continuum of water at 25 °C, with SMD18's radii for Br and I and at least 2 Å for each metal. Elements past Kr have def2's scalar-relativistic core potentials, and there is no other relativity, no spin–orbit coupling and no counterpoise correction. The second continuum is C-PCM, with 1.2 times the van der Waals radii (1.32 Å for H, and at least 2.4 Å for metals) and no surface tensions. The values in a vacuum are on the same structures. There most ions with two or more negative charges don't bind their last electrons, which only the basis holds in. CCSD(T) is a composite estimate of its basis limit in a vacuum, with ωB97M-V's solvation energy added: Hartree–Fock in quadruple zeta, MP2's correlation extrapolated from triple and quadruple zeta (both by PySCF), and Psi4's DLPNO-CCSD(T) less its local MP2 in triple zeta, with its normal cut-offs, but for a tight one on pairs and looser ones on triples. The bases are jun-cc-pV(n+d)Z for H, B to F and Al to Cl, cc-pwCVnZ for the d block, and aug-cc-pwCVnZ less its highest diffuse shell for the heavier p block, with core potentials from Cu on. The d block's outer cores and the heavier p block's d shells are correlated, and other cores are frozen. On 14 small reactions of ours, the local approximation was 0.014 eV (0.6% of their mean size) from canonical CCSD(T) on average, and at most 0.04 eV (3%), and bound every complex a little too weakly.", "water": "With outer waters, a water molecule's chemical potential is the step from (H₂O)₁₂ to (H₂O)₁₃, by the means of about 16 searches of each. Without them, it's that of one molecule in the continuum, at 55.34 mol/L.", "properties": "Charges, spins and Wiberg's bond orders are of ωB97M-V's orbitals in SMD, in intrinsic atomic orbitals that are built on the free atoms' Hartree–Fock orbitals. The frontier levels are that calculation's too, where the lowest empty one is often a diffuse state, and the dipole is about the centre of mass.", "tests": "Of 464 species that were searched again with twice the starts, 13 came out over 14 kJ/mol lower with outer waters, which is 2.5 powers of ten in a constant, and 13 as much higher. The largest fall was 25 kJ/mol. Of 925 searches of outer waters on ions that had several, 1 ended over 25 kJ/mol above their middle one, or the lower of two. Such a stray is left out, but wouldn't be noticed in a complex with a ligand, which nearly always has only one. In 189 reactions with no outer waters, ωB97M-V/def2-QZVPPD was 2.9 kJ/mol from the main method on average (4.2% of their free energies' mean size). In 189 reactions with no outer waters, ωB97M-V by Psi4 was 0.9 kJ/mol from the main method on average (1.3% of their free energies' mean size).", "runs": "The runs below include those on rival forms, whose warnings needn't apply to the forms that are used."}, "results": [{"model": "with 12 outer waters", "equation": "[Sn(OH)₄(H₂O)₂] + H₄SiO₄ ⇌ [Sn(H₃SiO₄)(OH)₃(H₂O)₂] + H₂O", "known_error": "We found too few measured constants of this sort to check it. As a rough guide, this is the check of our binding constants. Against 553 binding constants that were measured, or follow from measured constants, ωB97M-V's values with 12 outer waters were 2.5 powers of ten off on average (50% of their mean size), with a mean error of +1.8.", "scatter": "Independent searches of one solute's outer waters scatter by about 6 kJ/mol, which here is a standard deviation of about 1.3 in the value.", "log₁₀ K of exchange": {"ωB97M-V": 0.7, "PBE0-D3(BJ)": -0.1, "r²SCAN-D4": -1.2, "CCSD(T)": 0.8}, "agreement": "The 4 methods differ in sign, and span 2.0. They share the structures and the model of the water, whose errors aren't in that spread."}, {"model": "with no outer waters", "equation": "[Sn(OH)₄(H₂O)₂] + H₄SiO₄ ⇌ [Sn(H₃SiO₄)(OH)₃(H₂O)₂] + H₂O", "known_error": "We found too few measured constants of this sort to check it. As a rough guide, this is the check of our binding constants. Against 553 binding constants that were measured, or follow from measured constants, ωB97M-V's values with no outer waters were 9.3 powers of ten off on average (185% of their mean size), with a mean error of +9.3.", "log₁₀ K of exchange": {"ωB97M-V": 1.7, "PBE0-D3(BJ)": 2.1, "r²SCAN-D4": 2.0, "LC-ωPBE-D3(BJ)": 2.1, "CCSD(T)": 1.8}, "agreement": "The 5 methods agree in sign, and span 0.4, or 24% of ωB97M-V's value. They share the structures and the model of the water, whose errors aren't in that spread.", "in_another_continuum": {"ωB97M-V in C-PCM": 2.7}}], "free_energy's_parts_kJ_per_mol": {"ωB97M-V energy in a vacuum": -46.0, "ωB97M-V SMD solvation": 1.1, "B3LYP-D4 nuclear motion, with spin and symmetry": 35.2, "total with no outer waters": -9.7, "ωB97M-V change to the model with outer waters": 5.7, "total with 12 outer waters": -4.1}, "second_search": {"about": "The species were searched again, with twice the starts and other random numbers, and their outer waters once more. The record's other values are the first search's.", "equation": "[Sn(OH)₄(H₂O)₂] + H₄SiO₄ ⇌ [Sn(H₃SiO₄)(OH)₃(H₂O)₂] + H₂O", "ωB97M-V's log₁₀ K of exchange": {"with 12 outer waters": 0.9, "with no outer waters": 1.8}, "ωB97M-V_free_energy_above_the_first_search's_form_with_no_outer_waters_kJ_per_mol": {"[Sn(OH)₄(H₂O)₂]": 1.2, "H₄SiO₄": -1.1, "[Sn(H₃SiO₄)(OH)₃(H₂O)₂]": -0.2}}, "species": [{"species": "[Sn(OH)₄(H₂O)₂]", "spin": "singlet", "coordination_number": 6, "shape": "distorted octahedral", "opposite_each_other": ["H₂O and OH", "H₂O and OH", "OH and OH"], "bonds_to_the_centre": [{"donor": "OH", "B3LYP-D4_lengths_Å": [2.021, 2.025, 2.031, 2.033], "ωB97M-V_bond_orders": [0.61, 0.6, 0.59, 0.59]}, {"donor": "H₂O", "B3LYP-D4_lengths_Å": [2.294, 2.31], "ωB97M-V_bond_orders": [0.26, 0.26]}], "ωB97M-V_charges_e": {"Sn": 1.96, "OH, on average": -0.58, "H₂O, on average": 0.17}, "most_positive_proton": {"on": "O", "ωB97M-V_charge_e": 0.441, "B3LYP-D4_bond_length_Å": 0.973}, "ωB97M-V_levels_eV": {"highest filled": -10.799, "lowest empty": 0.226}, "ωB97M-V_dipole_D": 6.47, "ωB97M-V_SMD_solvation_energy_kJ_per_mol": -150.7, "CCSD_T1_diagnostic": 0.0139, "B3LYP-D4_zero_point_energy_kJ_per_mol": 263.0, "symmetry_number": 2, "searched": {"relaxations by the learned potential": 264, "constitutions ranked by DFT": 7, "forms that DFT began to relax": 6}, "other_forms": [{"form": "[Sn(OH)₄(H₂O)]", "spin": "singlet", "shape": "trigonal bipyramidal", "donors": {"OH": 4, "H₂O": 1}, "free_energy_above_it_with_no_outer_waters_kJ_per_mol": {"ωB97M-V": 6.1, "PBE0-D3(BJ)": 0.9, "r²SCAN-D4": 8.9, "LC-ωPBE-D3(BJ)": 1.5}}, {"form": "[Sn(OH)₄]", "spin": "singlet", "shape": "tetrahedral", "donors": {"OH": 4}, "free_energy_above_it_with_no_outer_waters_kJ_per_mol": {"ωB97M-V": 16.1, "PBE0-D3(BJ)": 5.6, "r²SCAN-D4": 22.8, "LC-ωPBE-D3(BJ)": 7.2}}], "its_clusters_with_outer_waters": [{"hydrogen_bonds_given_to_the_outer_waters": 7, "hydrogen_bonds_taken_from_them": 8, "ωB97M-V_charge_on_them_e": -0.06, "B3LYP-D4_bonds_to_the_centre_Å": {"OH": [2.044, 2.057, 2.064, 2.069], "H₂O": [2.174, 2.203]}, "ωB97M-V_chemical_potential_less_that_with_no_outer_waters_kJ_per_mol": -13.4}, {"hydrogen_bonds_given_to_the_outer_waters": 8, "hydrogen_bonds_taken_from_them": 7, "ωB97M-V_charge_on_them_e": -0.03, "B3LYP-D4_bonds_to_the_centre_Å": {"OH": [2.028, 2.057, 2.068, 2.069], "H₂O": [2.182, 2.188]}, "ωB97M-V_chemical_potential_less_that_with_no_outer_waters_kJ_per_mol": -26.0}, {"hydrogen_bonds_given_to_the_outer_waters": 7, "hydrogen_bonds_taken_from_them": 8, "ωB97M-V_charge_on_them_e": -0.12, "B3LYP-D4_bonds_to_the_centre_Å": {"OH": [2.037, 2.054, 2.064, 2.07], "H₂O": [2.174, 2.179]}, "ωB97M-V_chemical_potential_less_that_with_no_outer_waters_kJ_per_mol": -25.1}]}, {"species": "H₄SiO₄", "spin": "singlet", "the_ligands'_movable_protons_are_on": {"O": 4}, "most_positive_proton": {"on": "O", "ωB97M-V_charge_e": 0.428, "B3LYP-D4_bond_length_Å": 0.969}, "ωB97M-V_most_negative_donor's_charge_e": -0.92, "ωB97M-V_levels_eV": {"highest filled": -11.719, "lowest empty": 0.585}, "ωB97M-V_dipole_D": 0.04, "ωB97M-V_SMD_solvation_energy_kJ_per_mol": -61.8, "CCSD_T1_diagnostic": 0.011, "B3LYP-D4_zero_point_energy_kJ_per_mol": 146.7, "symmetry_number": 2, "searched": {"relaxations by the learned potential": 176, "constitutions ranked by DFT": 1, "forms that DFT began to relax": 5}, "its_clusters_with_outer_waters": [{"hydrogen_bonds_given_to_the_outer_waters": 4, "hydrogen_bonds_taken_from_them": 5, "ωB97M-V_charge_on_them_e": 0.13, "ωB97M-V_chemical_potential_less_that_with_no_outer_waters_kJ_per_mol": 3.9}, {"hydrogen_bonds_given_to_the_outer_waters": 4, "hydrogen_bonds_taken_from_them": 5, "ωB97M-V_charge_on_them_e": 0.13, "ωB97M-V_chemical_potential_less_that_with_no_outer_waters_kJ_per_mol": 3.7}, {"hydrogen_bonds_given_to_the_outer_waters": 4, "hydrogen_bonds_taken_from_them": 5, "ωB97M-V_charge_on_them_e": 0.12, "ωB97M-V_chemical_potential_less_that_with_no_outer_waters_kJ_per_mol": 6.5}]}, {"species": "[Sn(H₃SiO₄)(OH)₃(H₂O)₂]", "spin": "singlet", "coordination_number": 6, "shape": "distorted octahedral", "opposite_each_other": ["H₂O and OH", "H₂O and OH", "O of H₃SiO₄ and OH"], "bonds_to_the_centre": [{"donor": "O of H₃SiO₄", "B3LYP-D4_lengths_Å": [2.033], "ωB97M-V_bond_orders": [0.53]}, {"donor": "OH", "B3LYP-D4_lengths_Å": [2.017, 2.019, 2.046], "ωB97M-V_bond_orders": [0.62, 0.62, 0.56]}, {"donor": "H₂O", "B3LYP-D4_lengths_Å": [2.276, 2.277], "ωB97M-V_bond_orders": [0.27, 0.28]}], "ωB97M-V_charges_e": {"Sn": 1.97, "H₃SiO₄": -0.63, "H₂O, on average": 0.16, "OH, on average": -0.55}, "the_ligands'_movable_protons_are_on": {"O": 3}, "most_positive_proton": {"on": "O", "ωB97M-V_charge_e": 0.442, "B3LYP-D4_bond_length_Å": 0.973}, "ωB97M-V_levels_eV": {"highest filled": -10.896, "lowest empty": 0.203}, "ωB97M-V_dipole_D": 9.44, "ωB97M-V_SMD_solvation_energy_kJ_per_mol": -180.5, "CCSD_T1_diagnostic": 0.0132, "B3LYP-D4_zero_point_energy_kJ_per_mol": 360.6, "symmetry_number": 1, "searched": {"relaxations by the learned potential": 660, "constitutions ranked by DFT": 34, "forms that DFT began to relax": 15}, "other_forms": [{"form": "[Sn(H₃SiO₄)(OH)₃(H₂O)]", "spin": "singlet", "shape": "trigonal bipyramidal", "donors": {"O of H₃SiO₄": 1, "OH": 3, "H₂O": 1}, "the_ligands'_movable_protons_are_on": {"O": 3}, "free_energy_above_it_with_no_outer_waters_kJ_per_mol": {"ωB97M-V": 9.0, "PBE0-D3(BJ)": 5.5, "r²SCAN-D4": 14.6, "LC-ωPBE-D3(BJ)": 4.2}}], "B3LYP-D4_harmonic_wavenumbers_cm⁻¹": "41 88 94 103 124 137 145 156 171 176 177 188 194 195 221 229 233 249 279 288 310 325 354 386 393 416 485 504 518 545 560 645 676 713 770 804 840 848 856 865 893 911 932 984 1126 1570 1604 3332 3360 3725 3776 3781 3786 3788 3801 3803 3814", "B3LYP-D4_atoms_Å": "Sn 0.000 0.000 0.000; O 1.793 -0.005 0.959; Si 2.194 -0.811 2.297; O 1.079 -0.629 3.481; O 2.283 -2.396 1.799; O 3.601 -0.329 2.975; O 0.383 -2.240 -0.146; O -1.001 -0.276 1.764; O -0.026 2.017 -0.083; O 1.387 -0.100 -1.801; O -1.440 -0.477 -1.330; H 0.177 -0.527 3.081; H 2.382 -3.096 2.462; H 4.431 -0.507 2.508; H -0.408 -2.790 -0.016; H 1.050 -2.537 0.524; H -1.712 -0.930 1.682; H -0.748 2.335 -0.646; H 2.265 0.285 -1.634; H 1.048 0.334 -2.603; H -2.069 0.259 -1.409", "its_clusters_with_outer_waters": [{"hydrogen_bonds_given_to_the_outer_waters": 7, "hydrogen_bonds_taken_from_them": 6, "ωB97M-V_charge_on_them_e": 0.16, "B3LYP-D4_bonds_to_the_centre_Å": {"O of H₃SiO₄": [2.025], "OH": [2.035, 2.036, 2.058], "H₂O": [2.183, 2.242]}, "ωB97M-V_chemical_potential_less_that_with_no_outer_waters_kJ_per_mol": -20.2}], "the_first_cluster's_B3LYP-D4_atoms_Å": "Sn 0.000 0.000 0.000; O 1.898 -0.225 0.669; Si 2.461 -1.046 1.927; O 1.585 -0.716 3.290; O 2.269 -2.651 1.555; O 4.029 -0.683 2.194; O 0.023 -2.241 -0.066; O -0.641 -0.001 1.933; O 0.165 2.050 -0.088; O 1.006 -0.073 -1.936; O -1.728 -0.182 -1.059; H 0.659 -0.462 3.016; H 2.248 -3.347 2.275; H 4.427 -0.155 1.448; H -0.817 -2.658 0.285; H 0.767 -2.592 0.478; H -1.555 -0.341 2.056; H 0.062 2.355 -1.004; H 1.931 -0.455 -1.993; H 0.454 -0.313 -2.726; H -2.452 0.339 -0.637; O 1.570 -2.533 5.358; H 0.678 -2.586 5.734; H 1.518 -1.825 4.670; O -2.333 -3.202 0.729; H -2.765 -3.089 -0.159; H -2.440 -4.134 0.974; O -3.690 1.156 0.362; H -3.163 1.938 0.675; H -4.492 1.514 -0.046; O -1.986 3.100 1.193; H -2.144 3.989 0.841; H -1.168 2.775 0.730; O -3.282 -0.960 2.158; H -3.066 -1.774 1.654; H -3.568 -0.298 1.492; O -3.224 -2.368 -1.649; H -2.639 -1.581 -1.487; H -2.839 -2.813 -2.419; O 3.485 -3.399 -0.800; H 3.041 -3.217 0.062; H 2.887 -4.001 -1.269; O 2.821 2.761 0.353; H 2.939 3.588 -0.137; H 1.877 2.503 0.199; O -0.994 -0.500 -3.664; H -1.470 -0.285 -2.825; H -1.149 0.256 -4.250; O 4.757 0.762 -0.005; H 4.388 0.180 -0.704; H 4.088 1.482 0.083; O 2.213 -4.442 3.519; H 1.495 -5.084 3.410; H 1.931 -3.858 4.269; O 3.511 -0.944 -1.944; H 3.528 -1.868 -1.572; H 3.937 -1.003 -2.813"}], "run_times": ["a search by a learned potential (OrbMol-v2, with a cheap continuum), with single points by B3LYP-D4 in C-PCM water in PySCF, 3 runs (3 to 15 atoms): 18 to 136 s each on 8 vCPUs (AMD EPYC).", "relaxation of the likeliest forms by B3LYP-D4 in C-PCM water, in PySCF, 8 runs (15 to 21 atoms): 237 to 1,026 s each on 8 vCPUs (AMD EPYC, Intel Xeon).", "a search by a learned potential (OrbMol-v2, with a cheap continuum), with single points and forces by B3LYP-D4 in C-PCM water in PySCF (15 atoms): 153 s on 8 vCPUs (AMD EPYC).", "relaxation of the likeliest forms by B3LYP-D4 in C-PCM water, in PySCF, 3 runs (3 to 9 atoms): 17 to 154 s each on 4 vCPUs (AMD EPYC).", "vibrations by B3LYP-D4 in C-PCM water, in PySCF, 7 runs (3 to 12 atoms): 5 to 327 s each on 4 vCPUs (AMD EPYC).", "def2-TZVPD single points in PySCF, in four functionals in SMD water, and in ωB97M-V also in C-PCM and a vacuum, 34 runs (3 to 21 atoms): 11 to 1,140 s each on 4 vCPUs (AMD EPYC, Intel Xeon).", "vibrations by B3LYP-D4 in C-PCM water, in PySCF, 6 runs (15 to 21 atoms): 179 to 856 s each on 16 vCPUs (AMD EPYC, Intel Xeon).", "a search of outer waters by a learned potential (OrbMol-v2, with a cheap continuum), 10 runs (45 to 57 atoms): 481 to 1,250 s each on 32 vCPUs (AMD EPYC, Intel Xeon).", "relaxation with outer waters by B3LYP-D4 in C-PCM water, in PySCF, 10 runs (45 to 57 atoms): 342 to 1,292 s each on 16 vCPUs (AMD EPYC).", "vibrations with outer waters by B3LYP-D4 in C-PCM water, in PySCF, 18 runs (45 to 57 atoms): 1,294 to 2,307 s each on 32 vCPUs (AMD EPYC, Intel Xeon).", "def2-TZVPD single points in PySCF, in three functionals in SMD water, 8 runs (45 to 51 atoms): 561 to 1,234 s each on 16 vCPUs (AMD EPYC, Intel Xeon).", "a search by a learned potential (OrbMol-v2, with a cheap continuum), with single points by B3LYP-D4 in C-PCM water in PySCF, 4 runs (9 to 21 atoms): 56 to 353 s each on 16 vCPUs (AMD EPYC, Intel Xeon).", "a search by a learned potential (OrbMol-v2, with a cheap continuum), with single points and forces by B3LYP-D4 in C-PCM water in PySCF, 5 runs (15 to 21 atoms): 194 to 447 s each on 16 vCPUs (AMD EPYC, Intel Xeon).", "def2-TZVPD single points in PySCF, in three functionals in SMD water, 2 runs (57 atoms): 816 to 1,051 s each on 32 vCPUs (AMD EPYC)."]}